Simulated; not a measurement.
{"material": "amorphous Al₀.₅Ta₀.₅O₁.₇₁N₀.₁₉ on monolayer MoSe₂", "family": "amorphous insulators on monolayer channels", "design": {"channel": "MoSe2", "host": "Ta", "guest": "Al", "share": 0.5, "nitrogen": 0.1}, "what": "one periodic stack of amorphous Al₀.₅Ta₀.₅O₁.₇₁N₀.₁₉ and monolayer MoSe₂, with two interfaces", "formula": "Al22Mo12Ta22H8N8O80Se24", "method": "A stack is periodic, with one perfect trigonal prismatic sheet of 12 formula units between the two faces of a film of the insulator. The film was melted and quenched alone by the learned potential PET-MAD, with every mass set to 25 u, and four hydrogens on each face, which extra anions balance (two H₂O in an oxide). Restraints kept it within 21 Å, the anions apart, and each hydrogen on an anion near its face. That potential, with D3's dispersion, laid the sheet on the film and set the stack's height. Then r²SCAN+rVV10 relaxed its atoms for up to about eight steps at Γ, and r²SCAN at one other k-point lined up the sheet and the film's middle by the potentials at their atoms. The insulator's edges are medians over 6 cells of the glass alone, which PET-MAD quenched and r²SCAN relaxed. They are from PBE0 with 1/ε∞ of exact exchange, in one snapshot of PET-MAD's zero-point and 300 K vibrations. The sheet is cut from the 2H crystal, as r²SCAN+rVV10 relaxes that. Its edges are the free sheet's in HSE06, each moved as spin–orbit coupling moves r²SCAN's. The code is our DFT code, but for the crystal, the spin–orbit shifts and the glass's ε∞, which are VASP's.", "check_against_measurements": {"summary": "This method failed its check, against 20 barriers for holes by photoemission on MoS₂ and WS₂ of one or more layers. A change of insulator was 1.31 eV off (root mean square), where 0.5 was allowed and predicting no change gives 1.28. The values were 1.0 eV off, and the worst, one each of TiO₂ and ZnO, 2.5 eV. Three changes of channel on silica were 0.95 eV off, against 0.57. Six conduction edges by internal photoemission were from 0.4 eV too low to 1.4 eV too high. These figures are from before hydrogen was tethered to the anions in the melt. The channel's gap, which the barrier for electrons subtracts, is unchecked, as are the density, the permittivity and the bonds.", "properties": {}}, "caveats": ["The barriers rest on the dipoles of the film's faces, which the potential and the assumed amount of hydrogen set, and the standard errors leave that out. The potential feels no long-range field, and nothing keeps a film unpolarised. So a stack's barriers are for the film's middle, between faces whose own can differ by 2 eV. An insulator that is grown on a sheet may meet it quite differently, and its screening of the sheet's gap isn't included.", "A stack has a gap if r²SCAN gives it over 0.3 eV at its one k-point. The others are averaged in, and the mean is unsound if they are the majority.", "By our own rule, a cell is partly crystallised if its cations' strongest Bragg peak is over half a perfect crystal's. Glassy ones have 0.15 to 0.4 of it, and some lie between.", "The hybrid's gaps of these glasses can miss those of real films by about 2 eV either way. Silica's is 9.9 eV against a measured 8.9 (Afanas'ev and Stesmans, 2000).", "The quick quench leaves defects in some films, such as molecules of water, or silicon with under four anions."], "this_stack": {"electron_barrier_ev": 0.142, "hole_barrier_ev": 3.408, "r2scan_gap_at_one_k_point_ev": 1.386}, "mean_of_all_stacks": {"electron_barrier_ev": 0.963, "hole_barrier_ev": 2.58, "percent_with_a_gap": 100.0}, "partly_crystallised": false, "strongest_bragg_peak_of_the_cations": 0.206, "closest_pair_across_without_hydrogen": {"atoms": "Se–O", "angstrom": 3.04}, "hydrogens_on_no_anion": 0, "oxygens_with_two_or_more_hydrogens": 0, "quench_ps": 13.8, "structure_from_learned_potential": {"lattice_angstrom": [[11.46, 0.0, 0.0], [-5.73, 9.924, 0.0], [0.0, 0.0, 27.573]], "sites_fractional": [["Mo", 0.1839, 0.6778, 0.0553], ["Se", 0.8502, 0.3436, 0.9955], ["Se", 0.851, 0.3445, 0.1153], ["Mo", 0.3502, 0.0106, 0.0553], ["Se", 0.0176, 0.6783, 0.9953], ["Se", 0.0177, 0.677, 0.1159], ["Mo", 0.1831, 0.1761, 0.0553], ["Se", 0.8526, 0.8448, 0.9968], ["Se", 0.8505, 0.8436, 0.1161], ["Mo", 0.3501, 0.5106, 0.0553], ["Se", 0.0164, 0.1768, 0.9955], ["Se", 0.018, 0.1782, 0.1156], ["Mo", 0.5173, 0.8444, 0.0552], ["Se", 0.1839, 0.5107, 0.9952], ["Se", 0.1841, 0.5112, 0.1154], ["Mo", 0.5166, 0.3431, 0.0554], ["Se", 0.1834, 0.0097, 0.9953], ["Se", 0.1846, 0.0112, 0.1158], ["Mo", 0.6841, 0.6775, 0.0557], ["Se", 0.3501, 0.3433, 0.9954], ["Se", 0.3487, 0.343, 0.1146], ["Mo", 0.851, 0.011, 0.0562], ["Se", 0.5175, 0.6772, 0.9954], ["Se", 0.5166, 0.6776, 0.1153], ["Mo", 0.6837, 0.1773, 0.0557], ["Se", 0.3509, 0.8443, 0.9951], ["Se", 0.351, 0.8444, 0.1147], ["Mo", 0.8516, 0.5112, 0.0553], ["Se", 0.5176, 0.1773, 0.9952], ["Se", 0.5166, 0.177, 0.1156], ["Mo", 0.0186, 0.8441, 0.0562], ["Se", 0.6835, 0.5103, 0.9957], ["Se", 0.6848, 0.5107, 0.1149], ["Mo", 0.0176, 0.3443, 0.0554], ["Se", 0.6855, 0.0116, 0.9959], ["Se", 0.683, 0.0103, 0.1159], ["O", 0.2375, 0.4779, 0.6537], ["O", 0.6615, 0.3347, 0.8328], ["O", 0.4786, 0.135, 0.6557], ["O", 0.0497, 0.4286, 0.5728], ["O", 0.9379, 0.0597, 0.5733], ["Al", 0.4886, 0.2119, 0.8098], ["O", 0.2962, 0.2582, 0.6392], ["O", 0.7612, 0.6849, 0.2534], ["O", 0.4177, 0.7554, 0.6832], ["O", 0.2124, 0.7121, 0.5497], ["Ta", 0.4275, 0.7937, 0.5191], ["Al", 0.7407, 0.5885, 0.7523], ["Al", 0.2931, 0.4951, 0.3446], ["Ta", 0.684, 0.5146, 0.6326], ["Al", 0.5113, 0.0757, 0.7104], ["O", 0.7213, 0.7819, 0.8978], ["O", 0.8183, 0.4798, 0.7487], ["Al", 0.6522, 0.1358, 0.5068], ["N", 0.577, 0.9945, 0.2797], ["O", 0.109, 0.2521, 0.5205], ["O", 0.2646, 0.5974, 0.3044], ["O", 0.174, 0.7699, 0.778], ["Ta", 0.604, 0.8102, 0.8592], ["O", 0.4524, 0.6428, 0.8427], ["N", 0.1678, 0.0437, 0.7683], ["O", 0.075, 0.9464, 0.393], ["Ta", 0.6873, 0.1929, 0.63], ["Al", 0.8363, 0.8635, 0.7066], ["Al", 0.3941, 0.1951, 0.6203], ["O", 0.6592, 0.8265, 0.4115], ["Ta", 0.3354, 0.114, 0.4943], ["Ta", 0.2118, 0.5813, 0.5967], ["Ta", 0.7887, 0.6253, 0.5099], ["O", 0.1612, 0.3054, 0.7351], ["O", 0.6967, 0.8571, 0.6054], ["O", 0.4168, 0.8656, 0.349], ["O", 0.2413, 0.1611, 0.4483], ["O", 0.0199, 0.8211, 0.3065], ["N", 0.3245, 0.8035, 0.2336], ["Ta", 0.449, 0.4741, 0.8329], ["Al", 0.7389, 0.3206, 0.779], ["O", 0.8833, 0.0265, 0.7256], ["Ta", 0.806, 0.0038, 0.3861], ["Al", 0.3371, 0.419, 0.6253], ["N", 0.6023, 0.9568, 0.5059], ["O", 0.877, 0.7633, 0.7455], ["O", 0.7399, 0.3681, 0.6532], ["N", 0.5295, 0.1838, 0.4764], ["O", 0.8176, 0.8215, 0.5178], ["Al", 0.0558, 0.7945, 0.3685], ["Al", 0.0192, 0.7761, 0.6443], ["O", 0.816, 0.6068, 0.8889], ["O", 0.153, 0.7305, 0.383], ["Ta", 0.689, 0.8562, 0.4783], ["O", 0.5155, 0.1642, 0.3638], ["O", 0.5747, 0.1993, 0.7567], ["O", 0.4055, 0.4698, 0.3082], ["Al", 0.8884, 0.4756, 0.6898], ["O", 0.8318, 0.2233, 0.5071], ["O", 0.2508, 0.3312, 0.3671], ["Ta", 0.9622, 0.2429, 0.5508], ["N", 0.5169, 0.697, 0.4984], ["O", 0.665, 0.7776, 0.697], ["O", 0.3581, 0.6214, 0.3883], ["O", 0.0015, 0.8255, 0.8358], ["Al", 0.3809, 0.6115, 0.4503], ["Ta", 0.2528, 0.7538, 0.7144], ["O", 0.5371, 0.3676, 0.2843], ["O", 0.6632, 0.5953, 0.3366], ["Ta", 0.4035, 0.7683, 0.2823], ["Al", 0.1151, 0.7883, 0.5321], ["O", 0.6195, 0.1865, 0.5652], ["O", 0.7098, 0.4463, 0.528], ["O", 0.7557, 0.6551, 0.5844], ["O", 0.2901, 0.4483, 0.4632], ["Al", 0.2843, 0.3698, 0.5151], ["Al", 0.5873, 0.2741, 0.4135], ["N", 0.6303, 0.5538, 0.8029], ["O", 0.8772, 0.6885, 0.3758], ["O", 0.5127, 0.3791, 0.3951], ["O", 0.9205, 0.8644, 0.6526], ["O", 0.4057, 0.3142, 0.517], ["O", 0.6528, 0.0776, 0.6826], ["O", 0.6582, 0.5342, 0.6962], ["O", 0.7072, 0.6174, 0.4519], ["O", 0.5444, 0.3563, 0.6016], ["O", 0.2543, 0.3625, 0.8342], ["O", 0.5145, 0.4849, 0.2051], ["O", 0.3988, 0.295, 0.7924], ["O", 0.3958, 0.0789, 0.8465], ["Ta", 0.4186, 0.3171, 0.3368], ["Ta", 0.0757, 0.8571, 0.7705], ["Al", 0.5458, 0.0392, 0.3424], ["O", 0.5436, 0.8947, 0.8943], ["O", 0.8913, 0.6048, 0.6519], ["O", 0.3622, 0.1141, 0.5634], ["O", 0.7102, 0.9421, 0.8096], ["Al", 0.7173, 0.5448, 0.3941], ["Ta", 0.5715, 0.5615, 0.2679], ["O", 0.0403, 0.8301, 0.5828], ["Ta", 0.152, 0.131, 0.3875], ["Al", 0.3059, 0.7501, 0.394], ["O", 0.2997, 0.4646, 0.5686], ["O", 0.8113, 0.9025, 0.3297], ["Ta", 0.8641, 0.8819, 0.5862], ["Al", 0.6798, 0.4873, 0.8569], ["O", 0.4127, 0.7215, 0.5901], ["Ta", 0.5398, 0.7362, 0.6469], ["N", 0.3383, 0.7541, 0.46], ["O", 0.0131, 0.1389, 0.817], ["O", 0.6986, 0.075, 0.3726], ["O", 0.2707, 0.1362, 0.337], ["O", 0.5198, 0.4356, 0.8863], ["Al", 0.5531, 0.3041, 0.5386], ["Ta", 0.8584, 0.0925, 0.7829], ["Al", 0.1424, 0.4371, 0.7087], ["O", 0.8469, 0.024, 0.4536], ["O", 0.9813, 0.401, 0.6951], ["O", 0.5104, 0.5575, 0.6342], ["O", 0.5243, 0.6991, 0.2629], ["Ta", 0.1962, 0.2216, 0.785], ["O", 0.9653, 0.6772, 0.5009], ["O", 0.7444, 0.4133, 0.4098], ["O", 0.2188, 0.59, 0.7405], ["O", 0.8313, 0.2386, 0.7822], ["O", 0.3905, 0.9265, 0.7324], ["O", 0.9917, 0.1348, 0.3736], ["O", 0.1691, 0.6675, 0.6471], ["O", 0.8417, 0.2001, 0.6094], ["Ta", 0.8388, 0.7582, 0.3148], ["O", 0.1168, 0.82, 0.6972], ["O", 0.2201, 0.9293, 0.4966], ["H", 0.4999, 0.3955, 0.2002], ["H", 0.6725, 0.0126, 0.2752], ["H", 0.266, 0.8126, 0.2087], ["H", 0.554, 0.0292, 0.2495], ["H", 0.8945, 0.6727, 0.8708], ["H", 0.037, 0.8958, 0.8598], ["H", 0.759, 0.7202, 0.8959], ["H", 0.4257, 0.02, 0.8588]]}, "structure_after_r2scan": {"lattice_angstrom": [[11.46, 0.0, 0.0], [-5.73, 9.924, 0.0], [0.0, 0.0, 27.573]], "sites_fractional": [["Mo", 0.1913, 0.6478, 0.0522], ["Se", 0.8583, 0.3152, 0.9919], ["Se", 0.8581, 0.3145, 0.1125], ["Mo", 0.358, 0.9813, 0.0519], ["Se", 0.0246, 0.648, 0.9921], ["Se", 0.025, 0.647, 0.113], ["Mo", 0.1904, 0.147, 0.0523], ["Se", 0.8608, 0.8152, 0.993], ["Se", 0.8575, 0.8138, 0.113], ["Mo", 0.3579, 0.4815, 0.052], ["Se", 0.0243, 0.1476, 0.992], ["Se", 0.0247, 0.1483, 0.1128], ["Mo", 0.5249, 0.8157, 0.0513], ["Se", 0.1912, 0.4813, 0.9918], ["Se", 0.1919, 0.4815, 0.1126], ["Mo", 0.524, 0.3137, 0.0523], ["Se", 0.1904, 0.9805, 0.992], ["Se", 0.1922, 0.9812, 0.1128], ["Mo", 0.6911, 0.648, 0.0521], ["Se", 0.3569, 0.3134, 0.992], ["Se", 0.3568, 0.3137, 0.112], ["Mo", 0.8586, 0.9815, 0.0527], ["Se", 0.524, 0.6477, 0.9915], ["Se", 0.5247, 0.6504, 0.1116], ["Mo", 0.6916, 0.1482, 0.0521], ["Se", 0.3568, 0.8143, 0.9915], ["Se", 0.3589, 0.8149, 0.1119], ["Mo", 0.858, 0.4813, 0.0523], ["Se", 0.5248, 0.1479, 0.9915], ["Se", 0.5245, 0.1473, 0.1124], ["Mo", 0.0254, 0.8141, 0.053], ["Se", 0.6902, 0.4799, 0.9924], ["Se", 0.6911, 0.4814, 0.1124], ["Mo", 0.0249, 0.3147, 0.0522], ["Se", 0.694, 0.9829, 0.9921], ["Se", 0.6906, 0.981, 0.1124], ["O", 0.2404, 0.4848, 0.6543], ["O", 0.6566, 0.3389, 0.8334], ["O", 0.4783, 0.1371, 0.656], ["O", 0.0503, 0.4355, 0.5726], ["O", 0.9359, 0.0651, 0.5757], ["Al", 0.4849, 0.2183, 0.8096], ["O", 0.2944, 0.2614, 0.6392], ["O", 0.7581, 0.693, 0.254], ["O", 0.4192, 0.7634, 0.6833], ["O", 0.2122, 0.7196, 0.5516], ["Ta", 0.4309, 0.8017, 0.5192], ["Al", 0.7398, 0.5935, 0.7536], ["Al", 0.2903, 0.5098, 0.3444], ["Ta", 0.6827, 0.5171, 0.6338], ["Al", 0.5111, 0.0805, 0.7112], ["O", 0.7219, 0.8001, 0.8975], ["O", 0.8168, 0.4845, 0.7496], ["Al", 0.6517, 0.1354, 0.506], ["N", 0.579, 0.0118, 0.2824], ["O", 0.1073, 0.2523, 0.523], ["O", 0.2631, 0.6145, 0.3057], ["O", 0.1697, 0.7715, 0.778], ["Ta", 0.5981, 0.8181, 0.8589], ["O", 0.4495, 0.6476, 0.8423], ["N", 0.1671, 0.0492, 0.7677], ["O", 0.0722, 0.9599, 0.3923], ["Ta", 0.6864, 0.1961, 0.6307], ["Al", 0.8336, 0.8675, 0.7077], ["Al", 0.3924, 0.1974, 0.6216], ["O", 0.6532, 0.8299, 0.4084], ["Ta", 0.3338, 0.1214, 0.4942], ["Ta", 0.2131, 0.5872, 0.5969], ["Ta", 0.7857, 0.6278, 0.5108], ["O", 0.1609, 0.3116, 0.7351], ["O", 0.6939, 0.8601, 0.6065], ["O", 0.4164, 0.8807, 0.3519], ["O", 0.2444, 0.1722, 0.4475], ["O", 0.0166, 0.8249, 0.3074], ["N", 0.3272, 0.8235, 0.236], ["Ta", 0.4472, 0.4795, 0.8331], ["Al", 0.7357, 0.3248, 0.7802], ["O", 0.8825, 0.0316, 0.7246], ["Ta", 0.8048, 0.0116, 0.3867], ["Al", 0.3359, 0.4223, 0.6255], ["N", 0.6064, 0.9572, 0.504], ["O", 0.8754, 0.7688, 0.7469], ["O", 0.7395, 0.3714, 0.6545], ["N", 0.5275, 0.1887, 0.4775], ["O", 0.8173, 0.8239, 0.5204], ["Al", 0.0519, 0.8055, 0.3697], ["Al", 0.0158, 0.7803, 0.6453], ["O", 0.8153, 0.6136, 0.8888], ["O", 0.151, 0.7455, 0.3865], ["Ta", 0.6845, 0.8431, 0.475], ["O", 0.5213, 0.1816, 0.367], ["O", 0.5719, 0.2054, 0.7568], ["O", 0.406, 0.4872, 0.3094], ["Al", 0.8874, 0.4801, 0.6909], ["O", 0.8319, 0.227, 0.5074], ["O", 0.2482, 0.345, 0.3667], ["Ta", 0.9609, 0.2481, 0.5518], ["N", 0.5094, 0.6956, 0.4988], ["O", 0.6624, 0.7774, 0.6982], ["O", 0.3521, 0.6311, 0.3901], ["O", 0.0063, 0.8354, 0.8371], ["Al", 0.3697, 0.6143, 0.4517], ["Ta", 0.2511, 0.7581, 0.7156], ["O", 0.5344, 0.3831, 0.2854], ["O", 0.6608, 0.6112, 0.3378], ["Ta", 0.4047, 0.7853, 0.284], ["Al", 0.1131, 0.7928, 0.533], ["O", 0.621, 0.1865, 0.5652], ["O", 0.6988, 0.4478, 0.5272], ["O", 0.7547, 0.6558, 0.5847], ["O", 0.2788, 0.4509, 0.4643], ["Al", 0.2802, 0.3734, 0.5156], ["Al", 0.5887, 0.2927, 0.4161], ["N", 0.6278, 0.5576, 0.8038], ["O", 0.8734, 0.7026, 0.3779], ["O", 0.5136, 0.3977, 0.3965], ["O", 0.9159, 0.8651, 0.6536], ["O", 0.4007, 0.3175, 0.5184], ["O", 0.653, 0.082, 0.6836], ["O", 0.6575, 0.5373, 0.6973], ["O", 0.7042, 0.6459, 0.4542], ["O", 0.5443, 0.3575, 0.6034], ["O", 0.2509, 0.3631, 0.8351], ["O", 0.5049, 0.4998, 0.2052], ["O", 0.3967, 0.3022, 0.7914], ["O", 0.387, 0.0856, 0.8457], ["Ta", 0.4177, 0.3347, 0.3379], ["Ta", 0.0747, 0.8634, 0.7718], ["Al", 0.5474, 0.0534, 0.3455], ["O", 0.5389, 0.906, 0.8921], ["O", 0.8897, 0.6085, 0.6529], ["O", 0.371, 0.1236, 0.5635], ["O", 0.7068, 0.9441, 0.808], ["Al", 0.7102, 0.5636, 0.3961], ["Ta", 0.5678, 0.5757, 0.2664], ["O", 0.0396, 0.835, 0.5841], ["Ta", 0.1507, 0.1447, 0.3876], ["Al", 0.3039, 0.7626, 0.3956], ["O", 0.2984, 0.4693, 0.5693], ["O", 0.8151, 0.9174, 0.3295], ["Ta", 0.8628, 0.8874, 0.5873], ["Al", 0.6777, 0.492, 0.8588], ["O", 0.4136, 0.7255, 0.5903], ["Ta", 0.5387, 0.7385, 0.6479], ["N", 0.3349, 0.7624, 0.4619], ["O", 0.0087, 0.1412, 0.816], ["O", 0.6982, 0.0858, 0.3767], ["O", 0.2718, 0.1522, 0.3377], ["O", 0.5158, 0.4415, 0.8867], ["Al", 0.5476, 0.3004, 0.5408], ["Ta", 0.8541, 0.0958, 0.7819], ["Al", 0.1444, 0.4446, 0.709], ["O", 0.8431, 0.0152, 0.4544], ["O", 0.9838, 0.4092, 0.6954], ["O", 0.5094, 0.5591, 0.635], ["O", 0.5242, 0.7155, 0.2634], ["Ta", 0.1926, 0.2264, 0.7856], ["O", 0.9623, 0.6778, 0.5029], ["O", 0.7419, 0.4389, 0.4182], ["O", 0.2246, 0.5963, 0.7411], ["O", 0.8269, 0.2421, 0.7814], ["O", 0.388, 0.9316, 0.7326], ["O", 0.9895, 0.1494, 0.3767], ["O", 0.1702, 0.6713, 0.6484], ["O", 0.8447, 0.2098, 0.6109], ["Ta", 0.8364, 0.7684, 0.315], ["O", 0.1153, 0.8245, 0.6975], ["O", 0.2149, 0.9374, 0.4986], ["H", 0.4796, 0.4109, 0.1936], ["H", 0.674, 0.0288, 0.277], ["H", 0.2563, 0.8228, 0.2141], ["H", 0.5562, 0.048, 0.2525], ["H", 0.8962, 0.6803, 0.8723], ["H", 0.0327, 0.9051, 0.8611], ["H", 0.7548, 0.7353, 0.8957], ["H", 0.4184, 0.0397, 0.8664]]}, "definitions": "The barrier for holes is the channel's valence edge less the insulator's, and that for electrons is the insulator's conduction edge less the channel's. By our own rule, the glass's valence edge passes over one filled level for every 20 anions, which in oxides usually puts it 0.2 to 0.7 eV under the highest, and with nitrogen can put it further. Its conduction edge passes over up to as many empty levels that are spread over fewer than ten atoms.", "run_times": ["r²SCAN and HSE06 on the channel in our DFT code, 2 runs (3 to 12 atoms): 10 to 58 s each on 16 vCPUs (AMD EPYC).", "melt, quench and vibrations of the glass with PET-MAD, 6 runs (110 atoms): 1,590 to 1,681 s each on 4 vCPUs (AMD EPYC).", "r²SCAN relaxation of the glass in our DFT code, 6 runs (110 atoms): 153 to 321 s each on 16 vCPUs (AMD EPYC, Intel Xeon).", "levels of the glass in our DFT code, once with HSE06 and twice with dielectric-dependent PBE0, 6 runs (110 atoms): 190 to 351 s each on 16 vCPUs (AMD EPYC).", "melt and quench of the film with PET-MAD, 16 runs (140 atoms): 858 to 1,289 s each on 4 vCPUs (Intel Xeon).", "relaxation of the sheet on the film with PET-MAD and D3, 16 runs (176 atoms): 309 to 745 s each on 4 vCPUs (AMD EPYC, Intel Xeon).", "r²SCAN+rVV10 relaxation of the stack in our DFT code, 16 runs (176 atoms): 89 to 219 s each on 16 vCPUs (AMD EPYC, Intel Xeon)."]}